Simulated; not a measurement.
{"material": "amorphous Si₈₉B₆Al₅ oxynitride with 45% N", "nominal_atomic_percent": {"Al": 1.93, "B": 2.32, "N": 27.61, "O": 33.75, "Si": 34.39}, "how_its_cells_were_made": "The learned potential PET-MAD-S 1.6 cooled 6 melts of about 100 atoms (starting temperature 4200 to 4500 K) at 110 to 120 K/ps, with its pressure corrected to DFT's, to 45% of their starting temperature, and then to 300 K in a few ps. VASP, in r²SCAN+rVV10 without spin, then relaxed each glass's atoms and volume at 0 K. Springs kept the hot anions from pairing. So fast a quench leaves more disorder than a real glass has, and the composition may really crystallise or unmix.", "cell": "Number 2 of 5. One cell's values scatter about the glass's.", "atoms_in_the_cell": {"Al": 2, "B": 2, "N": 28, "O": 34, "Si": 35}, "structure": {"method": "A learned potential's quench, last relaxed in r²SCAN+rVV10 by our DFT code.", "cubic_cell_side_angstrom": 10.738, "positions_angstrom": {"Al": [[7.85, 6.57, 0.45], [5.81, 4.33, 3.9]], "B": [[8.47, 9.09, 2.22], [4.55, 8.17, 7.99]], "N": [[6.84, 5.75, 9.89], [3.61, 1.61, 7.12], [8.29, 7.7, 2.66], [2.9, 1.43, 4.31], [0.44, 5.06, 0.52], [1.51, 9.43, 8.12], [0.07, 7.78, 3.97], [1.4, 9.0, 1.65], [4.3, 9.62, 7.86], [5.35, 0.28, 5.55], [5.58, 1.23, 8.53], [4.92, 5.82, 3.29], [1.12, 7.2, 6.5], [8.29, 4.72, 0.95], [1.24, 0.42, 5.86], [3.37, 5.06, 1.04], [5.52, 8.5, 3.76], [6.1, 7.0, 1.23], [9.76, 3.04, 1.93], [10.4, 0.81, 8.14], [8.3, 0.75, 9.43], [1.69, 3.54, 2.61], [8.39, 2.98, 7.5], [5.54, 0.61, 3.16], [9.69, 4.83, 9.31], [10.03, 9.35, 6.34], [3.85, 2.18, 1.52], [0.73, 0.8, 2.87]], "O": [[1.47, 3.11, 6.41], [7.01, 2.93, 9.97], [3.92, 3.2, 9.72], [9.55, 9.85, 2.19], [10.54, 2.85, 4.49], [0.07, 0.03, 0.13], [2.94, 7.16, 4.5], [5.82, 7.67, 8.18], [0.95, 6.94, 9.22], [1.12, 5.12, 4.81], [7.8, 5.75, 7.47], [2.15, 9.37, 4.0], [5.2, 5.18, 7.96], [5.63, 4.09, 0.97], [7.18, 9.54, 1.91], [7.65, 9.79, 4.63], [1.59, 6.46, 2.48], [10.31, 2.47, 10.26], [5.7, 4.25, 5.61], [9.0, 7.13, 5.37], [3.06, 8.92, 10.17], [9.34, 5.33, 3.4], [10.08, 4.74, 6.57], [3.9, 10.24, 1.45], [3.37, 7.41, 8.04], [4.53, 3.01, 3.87], [5.14, 6.79, 5.81], [5.99, 0.84, 0.4], [7.29, 3.69, 3.32], [9.41, 7.21, 10.65], [3.65, 7.66, 1.7], [2.99, 0.74, 9.49], [8.01, 0.43, 6.75], [3.19, 5.21, 6.27]], "Si": [[0.45, 10.4, 7.2], [8.94, 4.52, 7.78], [1.71, 5.09, 1.64], [8.57, 9.99, 5.9], [4.69, 1.39, 4.41], [9.98, 0.96, 9.83], [4.81, 5.28, 6.42], [3.0, 8.98, 1.02], [4.63, 7.12, 4.32], [1.52, 7.99, 3.11], [3.08, 2.67, 2.96], [3.98, 1.88, 8.81], [0.31, 3.95, 5.6], [10.49, 7.81, 5.66], [2.11, 6.15, 5.55], [4.91, 0.34, 7.21], [0.28, 10.3, 1.67], [6.76, 1.36, 9.79], [4.13, 3.61, 0.55], [6.04, 10.07, 4.22], [1.65, 0.14, 4.2], [9.9, 3.9, 0.19], [9.33, 6.89, 3.74], [10.5, 6.15, 10.04], [2.26, 1.76, 6.12], [0.25, 2.53, 2.93], [6.57, 8.05, 2.42], [4.58, 6.26, 1.64], [6.48, 6.12, 8.35], [2.94, 9.95, 8.92], [8.61, 4.13, 2.54], [1.73, 7.7, 8.04], [8.76, 1.47, 7.84], [4.89, 0.76, 1.55], [6.92, 4.32, 10.71]]}}, "density": {"method": "The volume that VASP's r²SCAN+rVV10 gave after the learned potential's quench.", "known_error": "It was 4% from the measured density (root mean square) in 45 oxide glasses and dense films.", "g_per_cm3": 2.68}, "thermal_conductivity": {"method": "Calculated by the harmonic theory of Allen and Feldman, in r²SCAN+rVV10 without spin, by our plane-wave PAW DFT code. That relaxed the cell's atoms again at its volume, to 0.003 eV/Å, and found its force constants by perturbation theory, at 500 eV and Γ. They were interpolated to 4×4×4 wavevectors, with the long-ranged forces of the Born charges. A mode's diffusivity sums its couplings to the others by the heat flux, and we gave that sum's delta function a Gaussian's standard deviation of 1.7 meV, which is four spacings of the lower half of the modes. The modes have Bose–Einstein statistics, and the structure is frozen at every temperature. Anharmonicity, the long free paths of sound waves, any electrons' heat and a film's interfaces are left out.", "known_error": "It usually reads low, and it failed its check on films. For about 55 bulk oxide glasses at room temperature, it gave a median 0.8 of the measured value, and 0.65 to 1.1 for eight in ten. About a quarter of those were measured as diffusivities, which we multiplied by our own heat capacities. For 19 oxide and nitride films the median was 0.8 too, but that range was 0.5 to 1.6, and it predicted the changes between one laboratory's films no better than assuming none. In–Zn and In–Ga–Zn oxides read 0.45 to 0.75, and no oxide of Hf or Zr could be checked. Other temperatures are nearly unchecked, and the cold values can be much lower still, as Si₃N₄'s was at 100 K.", "at_300_k_w_per_m_k": 1.12, "along_x_y_and_z_at_300_k_w_per_m_k": [1.12, 1.14, 1.11], "by_temperature_w_per_m_k": {"100 K": 0.448, "150 K": 0.695, "200 K": 0.88, "250 K": 1.02, "300 K": 1.12, "400 K": 1.26, "500 K": 1.35, "600 K": 1.41}}, "dielectric_response": {"method": "Perturbation theory in r²SCAN+rVV10 by our DFT code, on a shifted 2×2×2 mesh, with the ions' part from the harmonic modes at Γ. One soft mode can dominate that part in a cell.", "known_error": "These weren't themselves checked against measurements. In 356 oxide cells both constants were a median 2% above those of a method in VASP, whose static constant erred by about 25% against measured oxides. That one was 1.6 to 1.8 times too high for five of nine films with much La or Zr, and only 0.4 to 0.6 of the four highest measured constants, those of Nb₂O₅, SrTa₂O₆, LaLuO₃ and a bismuth borate.", "electronic_dielectric_constant": 3.03, "static_dielectric_constant": 6.33, "mean_born_charges_e": {"Al": 2.7, "B": 2.28, "N": -2.17, "O": -1.84, "Si": 3.24}}, "notes_on_the_results": {"remarks": ["One melt gave no relaxation. The relaxation stalled."]}, "run_times": ["r²SCAN+rVV10 relaxation, perturbation theory with a field and Allen–Feldman sums in our DFT code (101 atoms): 390 s on 16 vCPUs (AMD EPYC)."]}